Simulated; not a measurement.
{"formula": "Ca2IrPdP2", "space_group": "Pmc2_1", "property": "optical response and colour of a metal", "method": {"name": "r²SCAN", "program": "dft", "known_error": "In our tests on 21 metals, its reflectance near 633 nm missed the measured one by 4 percentage points in the median, but by 19 to 28 in copper, TiN and AuAl₂, and in an earlier test by 38 in VN."}, "notes": ["The spectrum is that of independent particles, without local fields or spin–orbit coupling. The free electrons' damping isn't calculated, but taken as 0.1 eV. The transitions between bands are smeared by 0.1 eV, and their lifetimes, which would smooth peaks and dips, are left out.", "A reflectance is a flat surface's at normal incidence, and the colour is that of its mirror reflection in daylight. They and ε are means over polarisations. The film is free-standing and has that mean ε, and the sunlight is AM1.5G. The sphere is far smaller than the wavelength, and a value for a range is a mean over photon energy.", "The lowest plasmon is taken as the first energy at which ε₁ rises through zero with an ε₂ under 2, or under 5 if that zero is sharp. The strongest peak of energy loss can lie far higher. Over 8 eV ε₁ often grazes zero, so the plasmon can be many eV wide, and another zero could have counted. Its energy hasn't been tested against measurement."], "values": {"unscreened_plasma_energy_of_free_electrons_eV": 2.71, "least_unscreened_plasma_energy_over_polarisations_eV": 1.98, "polarisation_of_plasmon_and_onset": "along b", "lowest_plasmon_eV": 16.41, "interband_onset_eV": null, "reflectance_percent": {"450 nm": 43, "550 nm": 43, "633 nm": 43, "650 nm": 44}, "permittivity_at_633_nm": {"ε1": 4.3, "ε2": 12}, "interband_ε2": {"0.5 eV": 21, "0.75 eV": 11, "1 eV": 15, "1.25 eV": 12, "1.5 eV": 14, "2 eV": 11, "3 eV": 10, "5 eV": 5.9}, "colour_CIELAB": {"L*": 72, "a*": 0, "b*": 0, "C*": 0}, "sunlight_absorbed_by_an_opaque_piece_percent": 57, "daylight_through_a_10_nm_film_percent": 37, "width_of_hyperbolic_range_eV": 0.0, "absorption_of_a_small_sphere_in_water_um2_per_um3": {"400 to 700 nm": 15, "700 to 1350 nm": 3.9}, "mean_interband_ε2_from_800_to_2500_nm": 14}, "structure": {"cell": {"a": 4.338, "b": 8.278, "c": 6.55}, "sites": [["Ca", "2a", 0, 0.0907, 0], ["Ca", "2a", 0, 0.3665, 0.4551], ["Ir", "2b", 0.5, 0.1563, 0.6857], ["Pd", "2b", 0.5, 0.333, 0.0871], ["P", "2b", 0.5, 0.1097, 0.3305], ["P", "2b", 0.5, 0.4198, 0.7554]], "relaxed_in": "r²SCAN", "starting_structure": "a calculated one, made by putting other elements into a structure from the Materials Project or the Crystallography Open Database and relaxing it with the learned potential PET-OMat"}, "ground_state": {"method": "r²SCAN", "program": "dft", "energy_above_hull_meV_per_atom": 58, "magnetic_order": "none"}, "notes_on_the_results": {"notes": ["The free electrons' plasma energy is 2.71 eV (2.0 along a, 3.5 along b and 2.4 along c). The plasmon is given for light polarised along b, where the crystal conducts best. That polarisation's ε₁ first rises through zero at 0.81 eV, but with an ε₂ of 31 that is too damped to count as a plasmon. The lowest zero that is sharp, or has little loss, is the plasmon at 16.41 eV. By axis, the lowest plasmons are: 0.72 eV along a, none under 8 eV (a zero at 0.81 eV is too damped) along b and none under 8 eV (a zero at 0.55 eV is too damped) along c.", "For light polarised along b, the ε₂ of the transitions between bands is already over 1 at 0.3 eV, the lowest energy that is looked at, so no onset is given. A clear window, in which it stays under 1 just above the plasmon, is looked for only where the plasmon lies under 5 eV.", "At 633 nm, by axis, ε is 11 + 1.8i along a, −3.3 + 15i along b and 5.7 + 18i along c. Depending on the polarisation, it reflects 28% along a, 54% along b and 48% along c, a contrast of 25 points by the unrounded values.", "Between 0.5 and 5 eV, a small sphere of it in water absorbs with its most prominent peak at 0.63 eV, where its cross-section for each volume is 10 μm² per μm³ and ε is −3.0 + 2.5i for the polarisation that absorbs most. By 5 eV that cross-section has risen further, to 53. The sphere's plasmon needs ε₁ near −3.5 and a small ε₂.", "From 0.88 eV to 2.49 eV, ε₁ is negative for one polarisation and positive for another, and that is the widest of several such stretches. But to count as hyperbolic it has to be larger in size than ε₂ in both, and no such range is 0.05 eV wide. Within that stretch it comes nearest at 1.08 eV, where ε is 5.3 + 1.2i along a, −11 + 28i along b and 17 + 11i along c."]}, "run_times": {"this_property": ["r²SCAN single point with independent-particle optics (12 atoms, 240 k-points, 60-point k-mesh for the optics, 174 bands, k·p interpolation between the k-points): 1.9 min on 4 vCPUs (AMD EPYC)."]}}